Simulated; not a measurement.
{"guest": "Ge", "face": "PtSi(011)", "about": "Ge in place of Pt, from the face inwards. That bears on whether it gathers at the face of a growing film of PtSi, or is buried in it. The face was cut from the crystal with a = 5.66, b = 3.63, c = 5.97 Å, with Si outermost.", "method": "Plane-wave PAW DFT in VASP 6.6.1, with its usual datasets at 450 eV. rev-vdW-DF2 made the structures, from the proposals of the learned potential PET-MAD. RPBE, BEEF-vdW and r²SCAN+rVV10 are single points on those, with all lengths scaled to each one's own lattice. The face is an ideal one, in a small cell with no other defect, and energies are electronic unless they say otherwise. The slab is Pt32Si32, 11.3 Å thick with its lowest 20 atoms held, in a cell of 0.79 nm² by 24.9 Å. Its k-mesh is 3×3 for structures and 4×4 shifted for energies, which are extrapolated from a Gaussian smearing of 0.2 eV, and have a dipole correction. The slab's runs have no spin, and each state was tested for a magnet from one start in rev-vdW-DF2. As the clean slab relaxed, an atom moved by 0.34 Å from the ideal cut. Against rev-vdW-DF2's, lengths are +0.7% in RPBE, +0.5% in BEEF-vdW, -0.5% in r²SCAN+rVV10. The guest is counted from solid Ge, and the atom that it replaces from solid Pt, which needn't be in equilibrium with this compound.", "search": "One Pt atom was replaced in each of 2 of its planes. At each site, PET-MAD relaxed 32 starts up to 1.5 Å off the site, and DFT the lowest one or two that stayed within 2.4 Å of it and left the other atoms on theirs. Any structure in which whole planes of the film had slid was set aside, even if lower, since these values are for the unfaulted film. The guest may be lower between the atoms, on top of the face, or where a neighbour has filled the site, none of which is sought here, and nor is any barrier.", "known_errors": ["Our check against measurements, mostly quoted ones, had only lone atoms in pure metals, with no halogen and only two on a lattice site. It added the interstitials' zero-point energies. For the deepest H's energy against the enthalpy of solution in the bulk, in 14 cases (H), rev-vdW-DF2 was off by a mean 0.11 eV (24% of their mean size), and by 21% in the changes between them, which met our mark. The first figure is 42% in RPBE, 52% in BEEF-vdW and 23% in r²SCAN+rVV10. For the face's state against the deepest, beside the enthalpy of segregation, in 15 cases (C, S, Si and H), rev-vdW-DF2 was off by a mean 0.29 eV (23% of their mean size), and by 56% in the changes between them, which missed our mark. The first figure is 25% in RPBE, 25% in BEEF-vdW and 30% in r²SCAN+rVV10. Those on a lattice site were off by 0.70 eV (50%) and 0.75 eV (79%), against measurements that we had marked beforehand as weak.", "In random samples, the differences between a case's states and tops moved by a mean 0.01 eV (1% of their mean size) and at most 0.10 eV, in 174 cases, with two more k-points each way in rev-vdW-DF2. Lone atoms' formation energies then moved by a mean 0.01 eV (1% of their mean size) and at most 0.14 eV, in 171 cases. The Bader charges' grid wasn't tested.", "Our DFT code, a second code with its own datasets, differed on the energies between states and tops by a mean 0.02 eV (1% of their mean size) and at most 0.14 eV, in 122 cases, and in r²SCAN+rVV10 by a mean 0.02 eV (1% of their mean size) and at most 0.15 eV, in 122 cases. It didn't repeat the formation energies.", "On lattice sites, a larger slab moved those differences in rev-vdW-DF2 by a mean 0.11 eV (13% of their mean size) and at most 0.53 eV, in 18 cases, and the formation energies by a mean 0.09 eV (5% of their mean size) and at most 0.59 eV, in 20 cases.", "Between the atoms, a larger slab moved those differences in rev-vdW-DF2 by a mean 0.08 eV (4% of their mean size) and at most 0.37 eV, in 9 cases, and the formation energies by a mean 0.05 eV (4% of their mean size) and at most 0.20 eV, in 9 cases.", "With three times the starts, on the same potential, 1 of 119 states and 1 of 15 tops were new or over 0.05 eV lower."], "sites": [{"site_under_the_outermost_atoms_Å": 1.0, "the_guest_lies": "beside or over the vacancy, rather than in it", "formation_energy_eV": {"rev-vdW-DF2": 1.59, "RPBE": 1.78, "BEEF-vdW": 1.66, "r²SCAN+rVV10": 1.94, "range": "0.35 eV, 20% of their mean size", "signs": "agree"}, "energy_over_that_at_4.0_Å_eV": {"rev-vdW-DF2": -1.49, "RPBE": -1.33, "BEEF-vdW": -1.43, "r²SCAN+rVV10": -1.56, "range": "0.23 eV, 16% of their mean size", "signs": "agree"}, "in_rev-vdW-DF2": {"move_off_the_site_Å": 1.63, "height_over_the_clean_face's_outermost_atoms_Å": 0.41, "nearest_neighbours_Å": {"Pt": [2.64, 2.97], "Si": [2.74, 2.84, 3.02, 3.18]}, "bader_charge_e": 0.35, "largest_move_of_a_film_atom_Å": 0.54, "it_and_its_neighbours_Å": "Ge 0.00 0.00 0.41; Pt 1.88 1.01 -1.15; Si 0.40 -2.60 -0.35; Si -0.34 1.53 -1.96; Pt -2.47 0.85 -0.99; Si -2.64 -1.41 -0.03; Si 1.78 -1.28 -1.89"}}, {"site_under_the_outermost_atoms_Å": 4.0, "the_guest_lies": "in the site", "formation_energy_eV": {"rev-vdW-DF2": 3.08, "RPBE": 3.11, "BEEF-vdW": 3.09, "r²SCAN+rVV10": 3.5, "range": "0.42 eV, 13% of their mean size", "signs": "agree"}, "in_rev-vdW-DF2": {"move_off_the_site_Å": 0.15, "height_over_the_clean_face's_outermost_atoms_Å": -3.93, "nearest_neighbours_Å": {"Si": [2.44, 2.45, 2.5, 2.61, 2.8, 2.92], "Pt": [2.74, 2.91]}, "bader_charge_e": 0.06, "largest_move_of_a_film_atom_Å": 0.18, "it_and_its_neighbours_Å": "Ge 0.00 0.00 -3.93; Si 0.67 0.69 -6.17; Si 2.20 -0.44 -2.95; Si -0.15 2.31 -2.96; Si 0.84 -2.18 -5.10; Pt -1.40 -2.35 -4.08; Si -2.50 -0.42 -5.10; Pt 2.13 1.97 -4.08; Si -1.05 -1.56 -1.70"}}], "run_times": ["rev-vdW-DF2 single points on a crystal at several volumes in VASP, 3 runs (1 to 8 atoms): 353 to 790 s each on 16 vCPUs (AMD EPYC, Intel Xeon).", "RPBE single points on a crystal at several volumes in VASP, 3 runs (1 to 8 atoms): 21 to 208 s each on 16 vCPUs (AMD EPYC).", "BEEF-vdW single points on a crystal at several volumes in VASP, 3 runs (1 to 8 atoms): 414 to 862 s each on 16 vCPUs (AMD EPYC).", "r²SCAN+rVV10 single points on a crystal at several volumes in VASP, 3 runs (1 to 8 atoms): 132 to 845 s each on 16 vCPUs (AMD EPYC).", "a search with the learned potential PET-MAD, 3 runs (64 atoms): 49 to 73 s each on 16 vCPUs (AMD EPYC).", "rev-vdW-DF2 relaxation of a slab in VASP, with the learned potential PET-MAD choosing the steps, 4 runs (64 atoms): 621 to 879 s each on 16 vCPUs (AMD EPYC).", "rev-vdW-DF2 single point on a slab in VASP, with Bader's charges by critic2, 3 runs (64 atoms): 338 to 495 s each on 16 vCPUs (AMD EPYC, Intel Xeon).", "RPBE, BEEF-vdW and r²SCAN+rVV10 single points on a slab in VASP, 3 runs (64 atoms): 1,931 to 2,837 s each on 16 vCPUs (AMD EPYC, Intel Xeon).", "rev-vdW-DF2 test for spin in VASP, 3 runs (64 atoms): 1,245 to 4,677 s each on 16 vCPUs (AMD EPYC, Intel Xeon)."]}